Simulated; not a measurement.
{"material": "amorphous SiO₂/largely crystalline HfO₂ with an oxide layer of 50% Sc and 50% Tc", "family": "dipole layers between amorphous silica and largely crystalline hafnia", "design": {"dopant": "Sc", "codopant": "Tc", "share": 50}, "added_cations_1e14_per_cm2": {"Sc": 3.63, "Tc": 3.63}, "method": "Learned potentials made this structure. NEP89 quenched the two films, and PET-MAD relaxed them, and then, with every mass set to 25 u, melted the middle of the stack at 5000 K, held it at 3200 K for 4.5 ps, cooled it to 1400 K in 9 ps and then to 100 K, and relaxed it. r²SCAN at 500 eV (PAW, Γ point, dipole correction) then relaxed it for up to 12 steps, towards 0.12 eV/Å. Atoms tagged 0 stayed where the potentials put them, and those tagged 2 moved as one body. The undoped stacks' and crystalline oxides' values were calculated beforehand in the DFT code, with the same PAW files. A threshold shift is the vacuum step of a blank, which is the same stack with a layer of HfO₂, less this stack's. In trials with Tc alone, no chain of bonds joined the silica to the hafnia in 8 of 11 cells. The shift of such a cell is that of two separate faces with the oxide between them, and not of a bonded gate stack.", "check_against_measurements": "This method missed its check: for six elements, differences between mean shifts were 0.32 V off, where 0.25 was allowed and predicting no change gives 0.44. That supports a large change's direction, and not its size. The other quantities are unchecked. Measured with Sc alone, in other stacks: −0.05 V for a whole film of its oxide, with fixed charge taken out (Adachi et al., ECS Transactions 11(4), 157, 2007). No measured shift was compared for Tc.", "limits": "There is no silicon channel, gate metal or fixed charge, and the layer was put at the interface by hand. The potentials have no explicit long-range electrostatics. PET-MAD's energies favour large dipoles more than r²SCAN's do, so it probably exaggerates differences between layers. The slab's free faces can set its gap. The melt's height is fixed by an assumed volume for each oxide, which the added thickness mostly repeats.", "note": "This is one small glass. Its step scatters from glass to glass by 0.6 to 1.2 V, depending on the layer, so only the mean of many is a prediction. A state's shares are as the DFT code divides it among the atoms, and another division would give other shares.", "zero_of_the_shifts": "The blank only adds HfO₂ to HfO₂, which should shift nothing, yet its vacuum step lies 0.26 ± 0.05 V from that of the stack with no layer, for an unknown cause. So the zero of these shifts is unsure by about that much, and those from the blank were mostly more negative than the measured ones. This layer's mean shift is negative from the blank and positive from the stack with no layer, so the calculation doesn't show which way it moves a threshold.", "threshold_shift_of_all_cells_V": {"mean": -0.241, "standard_error": 0.084, "cells": 105, "mean_from_the_stack_with_no_layer": 0.039}, "r2SCAN": {"vacuum_step_hafnia_less_silica_eV": -1.114, "slab_gap_eV": 0.836, "highest_filled_state_shares": {"O": 0.95, "Si": 0.0, "Hf": 0.04, "Sc": 0.0, "Tc": 0.0}, "lowest_empty_state_shares": {"O": 0.45, "Si": 0.0, "Hf": 0.03, "Sc": 0.01, "Tc": 0.51}, "threshold_shift_V": -0.282, "largest_force_left_eV_per_angstrom": 0.118, "dopants": {"Sc": {"effective_coordination_number": 4.86, "oxygen_bond_angstrom": 2.083, "share_of_its_oxygens_on_Si": 0.3, "share_of_its_oxygens_on_Hf": 0.55}, "Tc": {"effective_coordination_number": 4.29, "oxygen_bond_angstrom": 1.742, "share_of_its_oxygens_on_Si": 0.0, "share_of_its_oxygens_on_Hf": 0.56}}, "Si_O_Si_bridges": 41, "oxygens_on_one_Si": 14, "O_O_bonds": 0}, "structure_from_the_learned_potentials": {"cell_angstrom": [10.5, 10.5, 30.0], "elements": "O O Si O Si O O O O O Si Si O O O O O O O Si O O Si O O O O O Si O O O O Si O Si O Si O O Si O O O Si O O O Si O Si Si Si Si Si O O O O O O O O O Si Si Si Si O Si O Si O O O Hf O O O O O O O Hf Hf O O O O O Hf Hf O O O O O O Hf Hf O O Hf O Hf O O Hf Hf O Hf Hf O O Hf O Hf O O Hf O O O O O O Hf O Hf O O Hf O O O Hf O Hf Hf O O Hf Hf O Sc O O O O O Tc O O O O O Tc O Sc O Tc O O O O O Sc O Tc Sc O O", "tags": "1110110010000111110001001100101010111010100110110100000000110000011111112122121211122221112122111121111112211221122212222121222211221112112221121111111111111111111111111111", "positions_angstrom": [[2.816, 6.36, 11.476], [10.179, 4.274, 9.237], [1.494, 0.74, 9.222], [2.556, 7.418, 8.547], [3.516, 2.411, 11.251], [0.375, 2.753, 14.174], [2.048, 0.667, 7.72], [3.734, 3.728, 5.786], [1.464, 9.656, 9.651], [0.396, 8.59, 7.502], [4.088, 7.032, 8.196], [5.14, 9.681, 6.667], [4.251, 5.845, 7.109], [9.727, 6.733, 13.351], [7.28, 10.324, 12.163], [8.801, 2.499, 10.579], [0.439, 7.282, 9.953], [1.103, 8.4, 12.624], [7.866, 5.01, 7.397], [4.957, 4.532, 6.47], [5.914, 10.472, 7.869], [8.191, 0.061, 9.212], [1.022, 4.642, 8.36], [4.654, 8.32, 7.406], [2.694, 0.546, 15.995], [6.388, 8.917, 10.069], [7.579, 8.41, 7.698], [7.849, 2.363, 8.136], [1.662, 3.56, 13.467], [9.134, 9.117, 5.625], [2.499, 2.577, 12.52], [1.551, 3.405, 7.448], [7.411, 4.401, 9.719], [1.189, 8.236, 8.85], [0.209, 0.292, 17.484], [6.02, 6.856, 13.722], [7.463, 5.583, 17.388], [7.139, 3.821, 8.216], [8.19, 7.787, 11.551], [9.204, 5.132, 5.254], [3.433, 5.396, 10.347], [6.347, 9.361, 5.592], [3.873, 10.435, 5.994], [2.177, 5.01, 9.375], [6.932, 8.851, 11.627], [7.524, 7.031, 5.511], [1.039, 4.771, 12.655], [2.56, 1.61, 10.131], [2.306, 0.413, 6.136], [4.925, 1.762, 11.696], [7.704, 5.474, 5.848], [7.001, 9.549, 8.692], [0.225, 5.644, 5.642], [2.143, 3.384, 5.906], [7.676, 8.526, 6.072], [5.615, 3.677, 7.687], [6.231, 4.824, 5.442], [2.024, 1.841, 5.403], [4.585, 6.286, 9.564], [10.463, 1.326, 9.031], [0.423, 7.21, 5.186], [0.58, 5.734, 7.235], [1.295, 9.807, 5.47], [1.266, 4.502, 5.077], [0.193, 8.676, 5.91], [8.481, 6.415, 12.364], [8.924, 4.124, 10.264], [8.858, 1.535, 9.214], [9.181, 5.276, 11.395], [9.246, 3.119, 14.582], [2.631, 3.948, 14.735], [6.248, 6.52, 16.766], [9.022, 6.744, 23.088], [2.163, 0.579, 19.302], [7.272, 9.496, 24.862], [5.525, 8.208, 24.482], [3.648, 0.298, 21.31], [2.026, 4.224, 22.898], [4.068, 9.244, 17.712], [3.776, 1.814, 24.921], [4.606, 6.099, 13.741], [4.733, 5.893, 16.613], [9.173, 7.6, 19.37], [9.028, 2.965, 24.486], [0.274, 0.38, 23.388], [5.53, 4.216, 22.902], [0.278, 1.814, 24.915], [0.161, 10.402, 21.061], [1.002, 8.23, 19.292], [7.188, 5.289, 21.227], [9.023, 8.208, 24.481], [8.746, 9.196, 20.859], [3.769, 9.498, 24.856], [7.273, 7.056, 24.909], [3.599, 5.368, 21.315], [9.291, 4.636, 15.217], [3.575, 8.23, 20.3], [6.632, 3.384, 16.319], [7.274, 5.625, 23.382], [7.516, 6.241, 19.444], [7.595, 0.302, 21.215], [2.822, 0.003, 13.022], [7.31, 1.178, 19.443], [4.561, 1.866, 17.285], [2.143, 9.55, 20.703], [3.771, 7.058, 24.908], [3.774, 4.253, 24.854], [10.108, 8.937, 17.888], [0.208, 1.433, 19.195], [0.269, 9.499, 24.853], [3.772, 5.627, 23.382], [10.214, 6.457, 15.412], [0.117, 5.702, 17.304], [7.278, 1.812, 24.923], [3.774, 0.38, 23.394], [0.276, 4.255, 24.85], [5.314, 8.492, 19.488], [5.528, 9.466, 22.904], [2.025, 6.746, 23.084], [5.528, 2.962, 24.489], [2.027, 1.494, 23.1], [1.055, 2.912, 20.66], [5.524, 6.74, 23.092], [9.443, 8.048, 16.296], [2.021, 9.47, 22.898], [9.026, 4.219, 22.899], [2.027, 2.966, 24.484], [5.527, 1.491, 23.107], [0.893, 6.578, 11.771], [0.701, 5.587, 21.185], [9.024, 1.495, 23.102], [7.275, 0.377, 23.395], [5.771, 1.286, 14.705], [8.882, 2.36, 18.996], [0.651, 2.812, 17.77], [2.023, 8.21, 24.478], [8.134, 2.708, 13.521], [0.294, 6.216, 19.27], [0.273, 5.629, 23.376], [7.278, 4.252, 24.857], [9.018, 9.47, 22.902], [5.415, 4.366, 20.758], [3.366, 5.732, 15.172], [0.274, 7.059, 24.904], [4.067, 1.324, 19.701], [9.243, 2.277, 15.986], [3.672, 8.509, 15.1], [7.071, 0.827, 17.255], [6.557, 7.118, 15.251], [2.081, 5.011, 19.163], [2.994, 9.39, 16.385], [5.514, 5.8, 19.431], [8.889, 10.165, 19.075], [6.004, 2.611, 19.865], [3.578, 3.141, 20.445], [0.362, 0.548, 11.893], [1.19, 10.114, 13.018], [1.616, 6.598, 15.003], [6.629, 1.554, 12.7], [0.534, 10.441, 14.595], [5.993, 1.83, 16.343], [5.614, 10.454, 19.352], [7.146, 5.864, 13.054], [3.954, 3.937, 10.791], [9.18, 5.016, 19.305], [1.53, 8.598, 16.8], [9.313, 3.989, 17.51], [7.016, 8.087, 20.546], [2.103, 4.304, 20.78], [0.678, 1.642, 16.12], [6.327, 7.717, 17.895], [5.936, 8.163, 12.748]]}, "structure_after_r2SCAN": {"cell_angstrom": [10.5, 10.5, 30.0], "elements": "O O Si O Si O O O O O Si Si O O O O O O O Si O O Si O O O O O Si O O O O Si O Si O Si O O Si O O O Si O O O Si O Si Si Si Si Si O O O O O O O O O Si Si Si Si O Si O Si O O O Hf O O O O O O O Hf Hf O O O O O Hf Hf O O O O O O Hf Hf O O Hf O Hf O O Hf Hf O Hf Hf O O Hf O Hf O O Hf O O O O O O Hf O Hf O O Hf O O O Hf O Hf Hf O O Hf Hf O Sc O O O O O Tc O O O O O Tc O Sc O Tc O O O O O Sc O Tc Sc O O", "tags": "1110110010000111110001001100101010111010100110110100000000110000011111112122121211122221112122111121111112211221122212222121222211221112112221121111111111111111111111111111", "positions_angstrom": [[2.717, 6.428, 11.482], [10.168, 4.224, 9.181], [1.439, 0.734, 9.19], [2.556, 7.418, 8.547], [3.4, 2.407, 11.212], [0.139, 2.689, 13.967], [2.048, 0.667, 7.72], [3.734, 3.728, 5.786], [1.448, 9.658, 9.65], [0.396, 8.59, 7.502], [4.088, 7.032, 8.196], [5.14, 9.681, 6.667], [4.251, 5.845, 7.109], [9.532, 6.667, 13.229], [7.071, 10.179, 12.176], [8.817, 2.473, 10.558], [0.406, 7.26, 9.908], [0.702, 8.436, 12.417], [7.866, 5.01, 7.397], [4.957, 4.532, 6.47], [5.914, 10.472, 7.869], [8.156, 0.051, 9.268], [1.022, 4.642, 8.36], [4.654, 8.32, 7.406], [2.492, 0.257, 15.743], [6.272, 8.889, 9.99], [7.579, 8.41, 7.698], [7.849, 2.363, 8.136], [1.482, 3.454, 13.33], [9.134, 9.117, 5.625], [2.416, 2.43, 12.525], [1.551, 3.405, 7.448], [7.396, 4.372, 9.72], [1.189, 8.236, 8.85], [-0.036, 0.159, 17.197], [5.843, 6.623, 13.49], [7.056, 5.36, 17.209], [7.139, 3.821, 8.216], [8.035, 7.726, 11.431], [9.204, 5.132, 5.254], [3.372, 5.434, 10.389], [6.347, 9.361, 5.592], [3.873, 10.435, 5.994], [2.137, 5.028, 9.402], [6.748, 8.74, 11.547], [7.524, 7.031, 5.511], [0.947, 4.609, 12.39], [2.451, 1.668, 10.077], [2.306, 0.413, 6.136], [4.804, 1.704, 11.564], [7.704, 5.474, 5.848], [7.001, 9.549, 8.692], [0.225, 5.644, 5.642], [2.143, 3.384, 5.906], [7.676, 8.526, 6.072], [5.615, 3.677, 7.687], [6.231, 4.824, 5.442], [2.024, 1.841, 5.403], [4.543, 6.278, 9.586], [10.416, 1.288, 8.933], [0.423, 7.21, 5.186], [0.58, 5.734, 7.235], [1.295, 9.807, 5.47], [1.266, 4.502, 5.077], [0.193, 8.676, 5.91], [8.335, 6.346, 12.199], [8.927, 4.077, 10.206], [8.836, 1.516, 9.198], [9.172, 5.275, 11.279], [9.032, 3.049, 14.413], [2.351, 3.871, 14.661], [5.954, 6.393, 16.536], [8.717, 6.615, 22.757], [1.889, 0.452, 18.986], [6.967, 9.368, 24.531], [5.22, 8.079, 24.151], [3.376, 0.181, 20.978], [1.721, 4.095, 22.567], [3.653, 8.903, 17.526], [3.471, 1.685, 24.59], [4.468, 5.796, 13.507], [4.388, 5.904, 16.426], [8.93, 7.522, 19.115], [8.723, 2.836, 24.155], [-0.031, 0.251, 23.057], [5.225, 4.087, 22.57], [-0.027, 1.685, 24.584], [-0.138, 10.306, 20.722], [0.752, 8.16, 18.949], [6.92, 5.123, 20.869], [8.718, 8.08, 24.15], [8.412, 9.138, 20.536], [3.464, 9.369, 24.525], [6.968, 6.927, 24.578], [3.304, 5.245, 20.991], [9.081, 4.565, 15.045], [3.28, 8.103, 20.084], [5.783, 3.529, 15.656], [6.969, 5.496, 23.051], [7.285, 6.164, 19.142], [7.268, 0.239, 20.885], [2.638, -0.181, 12.808], [6.979, 1.13, 19.111], [4.048, 1.859, 17.031], [1.869, 9.436, 20.393], [3.466, 6.929, 24.577], [3.469, 4.124, 24.523], [9.787, 8.836, 17.583], [-0.101, 1.25, 18.952], [-0.036, 9.37, 24.522], [3.467, 5.498, 23.051], [10.04, 6.368, 15.206], [0.017, 5.618, 17.062], [6.973, 1.683, 24.592], [3.47, 0.251, 23.063], [-0.029, 4.126, 24.518], [5.018, 8.275, 19.233], [5.223, 9.338, 22.572], [1.72, 6.618, 22.753], [5.223, 2.833, 24.158], [1.722, 1.365, 22.769], [0.711, 2.734, 20.355], [5.219, 6.611, 22.761], [9.106, 7.894, 16.051], [1.716, 9.341, 22.567], [8.721, 4.09, 22.568], [1.722, 2.837, 24.153], [5.222, 1.362, 22.776], [0.773, 6.504, 11.721], [0.465, 5.438, 20.892], [8.72, 1.366, 22.771], [6.97, 0.248, 23.064], [5.304, 1.086, 14.497], [8.63, 2.273, 18.753], [0.445, 2.679, 17.554], [1.718, 8.081, 24.146], [7.877, 2.621, 13.415], [0.091, 6.168, 19.001], [-0.032, 5.5, 23.045], [6.974, 4.124, 24.526], [8.713, 9.341, 22.571], [5.119, 4.332, 20.449], [3.141, 5.68, 14.898], [-0.031, 6.93, 24.573], [3.79, 1.164, 19.347], [9.053, 2.209, 15.812], [3.438, 8.184, 14.877], [6.708, 1.215, 16.941], [6.343, 6.9, 15.021], [1.751, 4.77, 18.907], [2.707, 9.099, 16.115], [5.186, 5.929, 19.263], [8.556, 10.101, 18.731], [5.64, 2.569, 19.496], [3.253, 2.951, 20.313], [0.25, 0.633, 11.65], [0.977, 10.116, 12.774], [1.382, 6.498, 14.504], [6.419, 1.426, 12.619], [0.299, 10.46, 14.343], [5.432, 1.928, 16.01], [5.336, 10.323, 18.973], [7.009, 5.696, 12.812], [3.828, 3.966, 10.891], [8.985, 4.976, 19.02], [1.168, 8.377, 16.392], [9.211, 3.818, 17.318], [6.752, 7.988, 20.269], [1.828, 4.084, 20.504], [0.485, 1.533, 15.881], [6.135, 7.632, 17.608], [5.722, 7.957, 12.564]]}, "run_times": ["melt and quench of 2 cells with the learned potential PET-MAD, 64 runs (172 atoms): 2,296 to 7,483 s each on 4 vCPUs (AMD EPYC, Intel Xeon).", "r²SCAN relaxation, 128 runs (172 atoms): 174 to 1,281 s each on 16 vCPUs (AMD EPYC, Intel Xeon).", "HSE06 single point, 4 runs (172 atoms): 741 to 2,002 s each on 16 vCPUs (AMD EPYC, Intel Xeon)."]}